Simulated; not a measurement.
{"what": "The passage of one V atom through monolayer 1H-MoS₂ with three empty S columns about one ring.", "series": ["Metals through monolayer 1H-MoS₂ with three empty S columns about one ring (the metal changes)", "V through openings in monolayer 1H-MoS₂ (the opening changes)"], "method": "Plane-wave PAW DFT in our DFT code, with a smooth cutoff about 450 eV, Gaussian smearing of 0.01 eV, a dipole correction and a search for lower electronic states at each minimum and top. Structures, and every value that names no other method, are from r²SCAN+rVV10 on Γ alone, at its own lattice constant. The values of HSE06+rVV10, rev-vdW-DF2, RPBE are single points at those structures, and not their own minima or saddles. HSE06's rVV10 has our DFT code's own fitted damping. RPBE has no dispersion. Each value under energies includes the change that r²SCAN+rVV10 gave on a Γ-centred 3×3 k-mesh. The periodic cell is neutral, with one guest, and the sheet free-standing, with no substrate, metal film or field. Energies are static, with no zero-point or thermal terms, and with collinear spin and no spin–orbit coupling.", "search": "The learned potential PET-MAD-S 1.6 proposed the structures: it dropped the atom on up to ten spots of each face (or of one, where they're alike) and put it at 16 random places in the sheet, all within 2.4 Å of the defect's middle, and relaxed 6 ways through, of which 2 had their minima relaxed in DFT. The minima and tops given here were then relaxed in r²SCAN+rVV10, with every atom free and the cell fixed, the tops by a climbing elastic band. The atom was also dropped into the widest channel in r²SCAN+rVV10 itself. The path is the lowest over all those hops, which may be joined through copies by symmetry. Hops that looked far lower than the highest weren't climbed. No path was tried on which the atom stays behind in place of one of the sheet's, so a lower route may exist.", "lab_check": "The barriers are unchecked, as we found no measured one for a metal's passage through a known opening. Against related measurements, mostly on supported sheets or bulk crystals, r²SCAN+rVV10 missed two of our marks. Taking a top under the free atom's energy plus 0.3 eV as passable, it gave 4 of 5 reported outcomes (3 of them inferred with DFT's help), but not the only one that was blocked, Au at bilayer silica. For K on graphene it gave a binding 46% (0.46 eV) stronger, and a height just over 7% lower, than those on graphite, against marks of 25% and 7%. It met our marks on 6 bond lengths in graphene's holes (1.2% off on average; 4 are EXAFS fits of N-doped carbon powders) and on adatoms' sites and magnetism (5 of 6 right, but not Co's site).", "known_errors": "The search can miss a lower path or minimum. A second one, with other random starts and twice the effort, moved 5 of 58 random cases' barriers by over 0.1 eV: one down by 0.4 eV (53%), and four up by 8 to 14%. Another learned potential led DFT to a barrier over 0.1 eV lower in 2 of 27 (by 4 to 5%), and to such a deeper minimum in 1 of 28 (by 7% of its binding). Cells about twice as large moved 10 barriers by 0.05 eV on average (1.5% of their mean, but 45% of the smallest), and their binding energies by up to 7%, though the cases that depend most on the k-mesh weren't among them. In 4 cases VASP, on the same structures, differed by up to 0.02 eV in the barrier (at most 8%) and up to 0.13 eV in the binding energy (29% of that one).", "definitions": "A minimum counts if the guest has pulled none of the sheet's atoms from its place and lies within 3.2 Å of the defect's axis, or else only where no other was found. A landing is the lowest such one that an atom dropped from that side relaxed into, which can lie within the sheet, or at which the proposed paths stopped at over 2.1 Å from the middle on that side, if the way from there has the same top. A barrier is the path's top over that landing, so it leaves out the energy to get away again afterwards. The binding energy is the free atom's and the empty sheet's, less that of the deepest minimum that counts, which needn't lie on the path. A height is over the sheet's middle plane, as that lies about the atom. The solid metal is bcc V.", "empty_sheet": {"cell": "Mo27S48", "unstrained_lattice_constant_A": 3.172, "faces_are_alike": true, "widest_straight_channel_radius_to_the_nuclei_A": 1.84, "cell_moment_muB": {"r²SCAN+rVV10": 2.0, "HSE06+rVV10": 2.0, "rev-vdW-DF2": 0.0, "RPBE": 2.0}, "highest_filled_and_lowest_empty_level_from_the_upper_vacuum_eV": {"r²SCAN+rVV10": [-5.76, -5.4], "HSE06+rVV10": [-6.04, -5.14]}, "about": "This is the lowest form that was found from starts near the plain cut. One whose atoms have hopped to other sites could be lower.", "largest_move_as_the_opening_relaxed_A": 0.34}, "free_atom_moment_muB": {"r²SCAN+rVV10": 5.0, "HSE06+rVV10": 5.0, "rev-vdW-DF2": 5.0, "RPBE": 5.0}, "outcome": "In r²SCAN+rVV10 the opening holds the atom 2.6 eV more tightly than the perfect sheet does, so getting away costs more than passing.", "energies": {"barrier_from_above_eV": {"r²SCAN+rVV10": 1.57, "HSE06+rVV10": 1.45, "rev-vdW-DF2": 1.56, "RPBE": 1.77}, "binding_energy_eV": {"r²SCAN+rVV10": 5.01, "HSE06+rVV10": 4.34, "rev-vdW-DF2": 5.77, "RPBE": 4.89}, "top_over_the_free_atom_eV": {"r²SCAN+rVV10": -3.45, "HSE06+rVV10": -2.88, "rev-vdW-DF2": -4.22, "RPBE": -3.12}, "deepest_minimum_over_the_solid_metal_eV": {"r²SCAN+rVV10": -0.1}, "top_over_the_solid_metal_eV": {"r²SCAN+rVV10": 1.47}, "deepest_minimum_over_an_adatom_on_the_perfect_sheet_eV": {"r²SCAN+rVV10": -2.58, "HSE06+rVV10": -2.33, "rev-vdW-DF2": -3.12, "RPBE": -2.88}, "top_over_an_adatom_on_the_perfect_sheet_eV": {"r²SCAN+rVV10": -1.01, "HSE06+rVV10": -0.87, "rev-vdW-DF2": -1.56, "RPBE": -1.11}}, "agreement": {"barrier_from_above": "The 4 functionals span 0.32 eV (20% of r²SCAN+rVV10's value), and agree on the sign.", "binding_energy": "The 4 functionals span 1.43 eV (29% of r²SCAN+rVV10's value), and agree on the sign.", "top_over_the_free_atom": "The 4 functionals span 1.34 eV (39% of r²SCAN+rVV10's value), and agree on the sign."}, "rates": {"about": "log₁₀ of the passages a second of an atom at the upper landing, by Arrhenius's law with an assumed, and not calculated, attempt frequency of 10¹³ per second. It leaves out getting away on the far side, and the atom's leaving by easier ways.", "at_100_C": {"r²SCAN+rVV10": -8.2, "HSE06+rVV10": -6.6, "rev-vdW-DF2": -8.1, "RPBE": -10.9, "spread_in_decades": 4.3}, "at_400_C": {"r²SCAN+rVV10": 1.2, "HSE06+rVV10": 2.1, "rev-vdW-DF2": 1.3, "RPBE": -0.3, "spread_in_decades": 2.4}}, "landing_from_above": {"height_A": 1.43, "nearest_neighbours_A": {"Mo": [2.39, 2.44, 2.51], "S": [2.49]}, "guest_hirshfeld_moment_muB": 0.39, "guest_bader_charge_e": 0.73, "sheet_bonds_opened": ["Mo–Mo from 2.84 to 3.52 Å"], "largest_move_of_a_sheet_atom_A": 0.61, "cell_moment_muB": {"r²SCAN+rVV10": 1.0, "HSE06+rVV10": 1.0, "rev-vdW-DF2": 1.0, "RPBE": 1.0}, "highest_filled_and_lowest_empty_level_from_the_upper_vacuum_eV": {"r²SCAN+rVV10": [-5.54, -5.09], "HSE06+rVV10": [-5.87, -4.94]}}, "top_of_the_path": {"height_A": -0.51, "nearest_neighbours_A": {"Mo": [2.22, 2.27, 2.64, 2.99], "S": [2.45]}, "guest_hirshfeld_moment_muB": 1.12, "guest_bader_charge_e": 0.72, "sheet_bonds_opened": ["Mo–Mo from 2.81 to 3.37 Å", "Mo–Mo from 2.84 to 4.36 Å"], "largest_move_of_a_sheet_atom_A": 1.15, "cell_moment_muB": {"r²SCAN+rVV10": 1.0, "HSE06+rVV10": 1.0, "rev-vdW-DF2": 1.0, "RPBE": 1.0}, "highest_filled_and_lowest_empty_level_from_the_upper_vacuum_eV": {"r²SCAN+rVV10": [-5.8, -5.43], "HSE06+rVV10": [-6.09, -5.37]}, "energy_of_bending_the_sheet_alone_eV": 1.29}, "path": {"about": "From above to below, in r²SCAN+rVV10, without the finer mesh. Energies count from the landing from above, and the images' include the smearing's entropy.", "steps": [{"minimum_eV": 0.0, "height_A": 1.43, "nearest_neighbours_A": {"Mo": [2.39, 2.44, 2.51], "S": [2.49]}}, {"hop": "climbed", "top_eV": 0.07, "images_height_A": [1.43, 1.45, 1.44, 1.43, 1.43], "images_eV": [0.0, 0.04, 0.07, 0.02, 0.0], "images_cell_moment_muB": [1.0, 1.0, 1.0, 1.0, 1.0]}, {"minimum_eV": 0.0, "height_A": 1.43, "nearest_neighbours_A": {"Mo": [2.39, 2.44, 2.52], "S": [2.49]}}, {"hop": "climbed", "top_eV": 1.54, "images_height_A": [1.43, 1.44, 0.9, 0.07, -0.51, -1.27, -1.44, -1.43], "images_eV": [0.0, 0.01, 1.05, 1.45, 1.54, 0.33, 0.04, 0.0], "images_cell_moment_muB": [1.0, 1.0, 1.0, 1.0, 1.0, 1.0, 1.0, 1.0]}, {"minimum_eV": 0.0, "height_A": -1.43, "nearest_neighbours_A": {"Mo": [2.39, 2.44, 2.52], "S": [2.49]}}, {"hop": "a copy of another by symmetry", "top_eV": 0.07, "images_height_A": [-1.43, -1.43, -1.44, -1.45, -1.43], "images_eV": [0.0, 0.02, 0.07, 0.04, 0.0], "images_cell_moment_muB": [1.0, 1.0, 1.0, 1.0, 1.0]}, {"minimum_eV": 0.0, "height_A": -1.43, "nearest_neighbours_A": {"Mo": [2.39, 2.44, 2.51], "S": [2.49]}}], "crosses_this_far_from_the_axis_A": 2.1}, "structures": {"about": "Cartesian positions in Å, from r²SCAN+rVV10, of the guest and of 24 of the sheet's atoms about its way.", "cell": [[14.276, 8.242, 0.0], [-14.276, 8.242, 0.0], [0.0, 0.0, 17.0]], "empty": ["Mo 3.05 1.74 0.00", "S -3.13 3.54 1.55", "S -3.13 3.54 -1.55", "Mo 0.00 1.65 0.00", "Mo -1.56 4.42 0.00", "S 0.00 3.32 1.59", "S 0.00 3.32 -1.59", "Mo 1.56 4.42 0.00", "Mo -3.07 -3.56 0.00", "S -1.51 -4.49 1.54", "S -1.51 -4.49 -1.54", "Mo 0.00 -3.51 0.00", "S 1.51 -4.49 1.54", "S 1.51 -4.49 -1.54", "Mo -1.57 -0.68 0.00", "Mo 1.57 -0.68 0.00", "S 2.95 -1.66 1.58", "S 2.95 -1.66 -1.58", "Mo -4.66 -0.88 0.00", "S -2.95 -1.66 1.58", "S -2.95 -1.66 -1.58", "S -4.67 0.93 1.55", "S -4.67 0.93 -1.55", "Mo -3.05 1.74 0.00"], "landing_from_above": ["V -1.66 0.56 1.36", "Mo 3.06 1.74 0.03", "S -3.16 3.60 1.52", "S -3.14 3.68 -1.62", "Mo 0.19 1.59 0.00", "Mo -1.57 4.45 0.00", "S -0.01 3.31 1.60", "S -0.01 3.36 -1.57", "Mo 1.55 4.43 0.03", "Mo -3.09 -3.60 -0.05", "S -1.53 -4.49 1.52", "S -1.51 -4.53 -1.57", "Mo -0.03 -3.50 -0.03", "S 1.49 -4.48 1.55", "S 1.52 -4.49 -1.54", "Mo -1.26 -1.11 -0.30", "Mo 1.52 -0.64 0.08", "S 2.94 -1.67 1.63", "S 2.88 -1.65 -1.52", "Mo -4.62 -0.86 -0.04", "S -2.79 -1.65 1.47", "S -3.04 -1.77 -1.69", "S -4.64 0.93 1.54", "S -4.72 0.92 -1.61", "Mo -3.15 1.85 -0.08"], "top_of_the_path": ["V -1.94 0.38 -0.54", "Mo 3.07 1.79 0.01", "S -3.19 3.68 1.60", "S -3.21 3.71 -1.61", "Mo 0.31 1.64 0.04", "Mo -1.59 4.42 0.01", "S 0.03 3.36 1.59", "S 0.04 3.33 -1.55", "Mo 1.58 4.46 0.01", "Mo -3.07 -3.60 -0.03", "S -1.59 -4.58 1.58", "S -1.57 -4.61 -1.59", "Mo -0.02 -3.77 0.01", "S 1.55 -4.57 1.61", "S 1.56 -4.57 -1.56", "Mo -0.80 -1.54 -0.11", "Mo 1.64 -0.56 0.05", "S 2.95 -1.67 1.61", "S 2.92 -1.66 -1.55", "Mo -4.64 -0.81 -0.05", "S -2.74 -1.59 1.39", "S -2.78 -1.65 -1.64", "S -4.81 0.93 1.57", "S -4.85 0.98 -1.64", "Mo -3.41 1.96 -0.03"]}, "run_times": ["relaxation with r²SCAN+rVV10 in our DFT code (3 atoms): 6 s on 8 vCPUs (AMD EPYC).", "starting structures, relaxed by the learned potential PET-MAD-S 1.6 (75 atoms): 55 s on 4 vCPUs (AMD EPYC).", "r²SCAN+rVV10 relaxations in our DFT code, with searches for lower electronic states, 25 runs (75 to 76 atoms): 356 to 2,102 s each on 16 vCPUs (AMD EPYC, Intel Xeon).", "a search for resting places and paths, by the learned potential PET-MAD-S 1.6 (76 atoms): 1,583 s on 8 vCPUs (AMD EPYC).", "r²SCAN+rVV10 climbing elastic band in our DFT code, with a search for lower electronic states at its top, 3 runs (76 atoms): 3,831 to 9,009 s each on 16 vCPUs (AMD EPYC, Intel Xeon).", "single points in our DFT code, with searches for lower electronic states, by r²SCAN+rVV10, rev-vdW-DF2, RPBE, 4 runs (1 to 76 atoms): 73 to 1,751 s each on 16 vCPUs (AMD EPYC, AMD EPYC 9755, Intel Xeon).", "HSE06+rVV10 single point in our DFT code, started from r²SCAN+rVV10's, with searches for lower electronic states, 2 runs (76 atoms): 75 to 112 s each on one H100.", "single points in our DFT code, with searches for lower electronic states, by r²SCAN+rVV10 (75 atoms): 436 s on 16 vCPUs (Intel Xeon).", "HSE06+rVV10 single point in our DFT code, started from r²SCAN+rVV10's, with searches for lower electronic states, 2 runs (1 to 75 atoms): 24 to 61 s each on one H200.", "r²SCAN+rVV10 relaxation of the solid metal in our DFT code (1 atoms): 11 s on 8 vCPUs (AMD EPYC)."]}